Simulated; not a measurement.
{"formula": "FePd3", "space_group": "Pm-3m", "property": "plasma frequency and Fermi velocity", "method": {"name": "r²SCAN", "program": "The DFT code and BoltzTraP2 26.3.1", "known_error": "In our tests on 28 metals, its plasma frequencies missed the measured ones by 13% in the median and were mostly too high, most of all in the magnets Fe and FeSn, at 1.7 and 2.6 times the measured."}, "notes": ["BoltzTraP2 interpolated the bands from 140 irreducible k-points. The sums over the Fermi surface are at 300 K, without spin–orbit coupling. The plasma frequency is Drude's, unscreened. All electrons are taken to have one mean free path λ, which isn't calculated. Correlations that make electrons heavier are left out.", "These are the figures of the magnetic order that is given, and can change much with that order.", "The remaining notes are on the crystal's structure and ground state.", "r²SCAN puts the magnetic metals Cr, Fe and Co too low in energy beside many of their compounds, so one that has been made can seem unstable, most of all where that element is among its competing phases.", "r²SCAN can give a metal moments that are too large, or that the real one lacks, and can choose the wrong order."], "values": {"plasma_frequency_eV": 5.62, "rms_fermi_velocity_1e5_m_per_s": 6.22, "resistivity_times_mean_free_path_1e-16_ohm_m2": 12.6, "spin_polarisation_of_current_percent": 66}, "structure": {"cell": {"a": 3.861}, "sites": [["Fe", "1a", 0, 0, 0], ["Pd", "3c", 0, 0.5, 0.5]], "relaxed_in": "r²SCAN", "starting_structure": "a calculated one from the Materials Project"}, "ground_state": {"method": "r²SCAN", "program": "dft", "energy_above_hull_meV_per_atom": 2, "magnetic_order": "ferromagnetic"}, "notes_on_the_results": {"notes": ["The mean plasma frequency is 5.11 eV for the majority spin and 2.33 eV for the minority spin, which add in squares. In these sums the two spins have 0.12 and 0.32 states per eV and atom, with root-mean-square velocities of 10.8 and 3.03 × 10⁵ m/s. With one relaxation time, the current's spin polarisation is 66%, in favour of the majority spin."]}, "run_times": {"this_property": ["r²SCAN single point with band energies, 3 runs (4 atoms, 3,456 k-points, spin-polarised): from 30 s (bands at 60 k-points) to 51 s (bands at 320 k-points) on 4 vCPUs, summing to 1.9 min.", "BoltzTraP2, band interpolation and Boltzmann transport, 2 runs (4 atoms, 12 bands): 21 s (140 irreducible k-points) and 23 s (60 irreducible k-points) on 4 vCPUs (AMD EPYC).", "Together these used 10 vCPU-minutes."]}}